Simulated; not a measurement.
{"formula": "Y5AgAu2", "space_group": "I4/mcm", "property": "magnetic ground state among collinear orders", "method": {"name": "r²SCAN", "program": "dft", "known_error": "On metals with no moment on V to Ni or in an f shell in our tests, it told rightly whether a magnet has a net moment or is an antiferromagnet in 4 of 7, gave moments to 7 of 18 that have no magnetic order, and made weak magnets' moments several times too large. Its competing phases and elements may have used any of our builds. Put on one zero, their energies agreed within 0.13 meV per atom in nine of ten, but about one magnetic run in fifty ended in another state."}, "notes": ["The moments are spins alone, and a site's is that within a sphere whose radius is about 0.4 of its atom's shortest bond.", "A label such as Y1 counts that element's sites, in the structure's order.", "The values with spin–orbit coupling rest on a further run, with no atom moved and the spins started along c. All the others leave it out.", "The polarisation is averaged over about 0.1 eV."], "caution": "Some of these results are doubtful; see the notes after them.", "structure": {"cell": {"a": 8.112, "c": 12.763}, "sites": [["Y", "4c", 0, 0, 0], ["Y", "16l", 0.1595, 0.6595, 0.1417], ["Ag", "4a", 0, 0, 0.25], ["Au", "8h", 0.3652, 0.8652, 0]], "relaxed_in": "r²SCAN", "starting_structure": "a calculated one from the Alexandria database"}, "values": {"magnetic_order": "ferromagnetic", "kind_of_order_is_decided_in_this_method": true, "net_moment_μB_per_formula_unit": 0.76, "magnetisation_T": 0.042, "site_moments_μB": {"Y1": 0.05, "Y2": 0.05}, "spin_polarisation_at_fermi_level_percent": 4, "with_spin_orbit": {"net_spin_moment_μB_per_formula_unit": 0.78}, "without_it_on_the_same_k_points": {"net_spin_moment_μB_per_formula_unit": 0.73}, "list_of_orders": [{"order": "parallel spins", "energy_meV_per_magnetic_atom": 0}, {"order": "no moments", "energy_meV_per_magnetic_atom": 11.1}]}, "ground_state": {"method": "r²SCAN", "program": "dft", "energy_above_hull_meV_per_atom": 65}, "notes_on_the_results": {"notes": ["By their coarse meshes of k-points, the list's energies can be several meV off.", "DFT often gives a metal weak moments that the real one lacks, so this one's may not be real.", "This is the lowest state found from seven collinear starts. The list's distances and energies, per Y, are from rougher runs with fewer k-points, on the structure relaxed from parallel spins. With the two compared states relaxed and with the full k-points, the best other state lies 10.4 meV per Y higher."]}}